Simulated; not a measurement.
{"formula": "HfTi2B6", "space_group": "P6/mmm", "property": "optical response and colour of a metal", "method": {"name": "r²SCAN", "program": "dft", "known_error": "In our tests on 21 metals, its reflectance near 633 nm missed the measured one by 4 percentage points in the median, but by 19 to 28 in copper, TiN and AuAl₂, and in an earlier test by 38 in VN."}, "notes": ["The spectrum is that of independent particles, without local fields or spin–orbit coupling. The free electrons' damping isn't calculated, but taken as 0.1 eV. The transitions between bands are smeared by 0.1 eV, and their lifetimes, which would smooth peaks and dips, are left out.", "A reflectance is a flat surface's at normal incidence, and the colour is that of its mirror reflection in daylight. They and ε are means over polarisations. The film is free-standing and has that mean ε, and the sunlight is AM1.5G. The sphere is far smaller than the wavelength, and a value for a range is a mean over photon energy.", "The lowest plasmon is taken as the first energy at which ε₁ rises through zero with an ε₂ under 2, or under 5 if that zero is sharp. The strongest peak of energy loss can lie far higher. Over 8 eV ε₁ often grazes zero, so the plasmon can be many eV wide, and another zero could have counted. Its energy hasn't been tested against measurement."], "values": {"unscreened_plasma_energy_of_free_electrons_eV": 3.95, "least_unscreened_plasma_energy_over_polarisations_eV": 3.79, "polarisation_of_plasmon_and_onset": "none, as they are those of the mean ε", "lowest_plasmon_eV": 22.66, "interband_onset_eV": null, "reflectance_percent": {"450 nm": 49, "550 nm": 55, "633 nm": 56, "650 nm": 56}, "permittivity_at_633_nm": {"ε1": 0.41, "ε2": 23}, "interband_ε2": {"0.5 eV": 33, "0.75 eV": 37, "1 eV": 36, "1.25 eV": 34, "1.5 eV": 29, "2 eV": 23, "3 eV": 13, "5 eV": 9.1}, "colour_CIELAB": {"L*": 79, "a*": -1, "b*": 5, "C*": 5}, "sunlight_absorbed_by_an_opaque_piece_percent": 43, "daylight_through_a_10_nm_film_percent": 22, "width_of_hyperbolic_range_eV": 0.0, "absorption_of_a_small_sphere_in_water_um2_per_um3": {"400 to 700 nm": 15, "700 to 1350 nm": 4.4}, "mean_interband_ε2_from_800_to_2500_nm": 35}, "structure": {"cell": {"a": 5.307, "c": 3.326}, "sites": [["Hf", "1a", 0, 0, 0], ["Ti", "2c", "1/3", "2/3", 0], ["B", "6k", 0.3371, 0, 0.5]], "relaxed_in": "r²SCAN", "starting_structure": "a calculated one from the Alexandria database"}, "ground_state": {"method": "r²SCAN", "program": "dft", "energy_above_hull_meV_per_atom": 23, "magnetic_order": "none"}, "notes_on_the_results": {"notes": ["The free electrons' plasma energy is 3.95 eV (4.0 across c and 3.8 along c). The mean ε₁ first rises through zero at 0.62 eV, but with an ε₂ of 42 that is too damped to count as a plasmon. The lowest zero that is sharp, or has little loss, is the plasmon at 22.66 eV.", "Up to 8 eV, the mean ε₂ of the transitions between bands has a local peak of 37 at 0.8 eV. It is already over 1 at 0.3 eV, the lowest energy that is looked at, so no onset is given. A clear window, in which it stays under 1 just above the plasmon, is looked for only where the plasmon lies under 5 eV.", "At 633 nm, by axis, ε is −0.49 + 22i across c and 2.2 + 25i along c.", "The absorption of a small sphere of it in water has no strong, clear peak between 0.5 and 5 eV, but rises to 42 μm² per μm³ by 5 eV. The sphere's plasmon needs ε₁ near −3.5 and a small ε₂.", "From 5.25 eV to 6.42 eV, ε₁ is negative for one polarisation and positive for another, and that is the widest of several such stretches. But to count as hyperbolic it has to be larger in size than ε₂ in both, and no such range is 0.05 eV wide. Within that stretch it comes nearest at 5.88 eV, where ε is 1.8 + 7.5i across c and −2.6 + 7.8i along c."]}, "run_times": {"this_property": ["r²SCAN single point with independent-particle optics (9 atoms, 832 k-points, 80 bands, k·p interpolation between the k-points): 49 s on 4 vCPUs (AMD EPYC)."]}}